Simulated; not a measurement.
{"formula": "Ca3BCNBr2", "space_group": "Pnma", "property": "refractive index and optical absorption", "method": {"name": "r²SCAN by independent particles, moved to HSE06's gap, without excitons, local fields, phonons or spin–orbit coupling", "program": "dft", "known_error": "In our tests on 54 crystals with direct gaps over 1.2 eV, it missed the refractive index measured below the gap by 3% on average, while Abbe numbers were about a quarter too high, and absorption near the edge was often only half the measured."}, "notes": ["Local fields, which are strong in a molecule or a molecular ion, would lower the index most along its bonds, and can halve the birefringence.", "The onsets share the error of HSE06's gap. In our tests on 150 semiconductors to which it gave 1 to 4 eV, HSE06 missed the measured gap by 0.3 eV on average, and was up to about 1 eV too narrow in ionic ones.", "The remaining notes are on the crystal's structure and ground state.", "The gap in r²SCAN is typically 20 to 30% too narrow, by our tests."], "values": {"refractive_index_at_long_wavelengths": 2.07, "electronic_permittivity": 4.27, "refractive_index_at_589_nm": 2.16, "refractive_index_at_589_nm_by_polarisation": {"along a": 2.1, "along b": 2.06, "along c": 2.3}, "birefringence_at_long_wavelengths": 0.182, "birefringence_at_589_nm": 0.24, "abbe_number": 15, "onset_of_direct_absorption_at_1_per_μm_eV": 3.27, "onset_above_band_gap_eV": 0.12, "onset_of_direct_absorption_at_10_per_μm_eV": 3.93, "direct_absorption_at_589_nm_per_μm": 0, "efficiency_of_an_ideal_solar_cell_0.5_μm_thick_by_direct_absorption_percent": 2.5}, "structure": {"cell": {"a": 14.505, "b": 3.899, "c": 11.354}, "sites": [["Ca", "4c", 0.1039, 0.25, 0.1452], ["Ca", "4c", 0.3062, 0.25, 0.2961], ["Ca", "4c", 0.3564, 0.25, 0.9302], ["B", "4c", 0.2578, 0.25, 0.5963], ["C", "4c", 0.2951, 0.25, 0.715], ["N", "4c", 0.2287, 0.25, 0.4828], ["Br", "4c", 0.0606, 0.25, 0.8952], ["Br", "4c", 0.4884, 0.25, 0.1377]], "relaxed_in": "r²SCAN", "starting_structure": "a calculated one from the Materials Project"}, "ground_state": {"method": "r²SCAN", "program": "dft", "energy_above_hull_meV_per_atom": 0, "magnetic_order": "none"}, "notes_on_the_results": {"notes": ["Every transition is moved up by 0.61 eV, which makes the least direct gap 3.15 eV, as in HSE06. That is also its band gap.", "The transition across r²SCAN's least direct gap, at Γ, is weak: its Kane energy 2|p|²/m is 0.31 eV, as a mean over polarisations (0.00 along a, 0.94 along b and 0.00 along c). The first transition at that point whose mean Kane energy is 1 eV or more lies 1.62 eV higher.", "Some polarisation reaches 1 per μm at 3.18 eV, and at 3.53 eV all of them do, a spread of 0.35 eV. By axis, it is first reached at 3.53 eV along a, 3.18 eV along b and 3.27 eV along c.", "Up to 10 eV, the mean ε₂, smoothed by 0.1 eV, has peaks of 5.1 at 4.2 eV, 5.0 at 7.3 eV and 5.4 at 8.3 eV.", "Sunlight (AM1.5G) offers 1.2 mA/cm² above the band gap of 3.15 eV, of which a film 500 nm thick on a mirror, with no reflection at its front, absorbs 1.0. With only the radiative loss of a perfect absorber with that gap, a film's efficiency would be 2.5%."]}, "run_times": {"this_property": ["HSE06 single point with band energies (32 atoms, 24 k-points, bands at 4 k-points): 39 s on 32 vCPUs (AMD EPYC).", "r²SCAN single point with independent-particle optics (32 atoms, 32 k-points, 295 bands, k·p interpolation between the k-points): 7.3 min on 4 vCPUs (Intel Xeon).", "r²SCAN single point with independent-particle optics (32 atoms, 32 k-points, 1 k-point for the optics, 118 empty bands): 2.0 min on 4 vCPUs (Intel Xeon).", "Together these used 58 vCPU-minutes."]}}